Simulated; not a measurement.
{"property": "XPS core-level shifts at a defect", "host": "α-Al₂O₃", "formula": "Al2O3", "space_group": "R-3c", "defect": "Sn on a site of Al", "symbol": "Sn_Al(-1)", "charge": -1, "series": ["Core-level shifts of Sn in α-Al₂O₃", "Core-level shifts of the host's atoms around a guest on a site of Al in α-Al₂O₃"], "method": "Every value is calculated by DFT, and not measured, in the plane-wave PAW program VASP 6.6.1. The cell has 190 sites, on a lattice from r²SCAN in our DFT code, with one mean-value k-point, a cutoff of 410 eV and the PAW files Al_GW, O and Sn_d. The start is the lowest state of this charge in an earlier search of many sites, shapes and spins, in r²SCAN and HSE06. Its relaxation is in the meta-GGA r²SCAN, as a closed shell. That state's bonds, charges and core levels are used to choose at most three atoms, within 5.5 Å of the defect. On that structure, r²SCAN, the screened hybrid HSE06 and the GGA PBEsol give each one's binding energy as the difference of two total energies (ΔSCF), without and with a whole core hole. Its electron leaves the cell, the valence electrons relax, and the atoms and the other core electrons are held. The hole has no spin, and there is no spin–orbit coupling. Such an energy holds a constant of the PAW file, so only its shift is given, from a reference in the same supercell. Our own code aligns each cell with the perfect one by its far atoms' core levels, and takes out the potential of a charged defect's images, as Kumagai and Oba's point charges (Phys. Rev. B 89, 195205) in the crystal's calculated static permittivity. Bader charges are from critic2, with the smooth valence density summed in the whole density's basins, so they can differ from all-electron ones. The warm-ups start from neutral atoms' density, which in a charged cell draws a harmless warning from VASP's mixer (BRMIX).", "definitions": "A positive shift is to a higher binding energy. It's that between two peaks of one sample, with one Fermi level, in the limit of few defects. A defect that moves the Fermi level also moves all the peaks together, which isn't counted. A charged defect's own potential is counted, with no screening by free carriers or by a nearby defect of the other sign. The initial-state part is from the Kohn–Sham core level in the ground state, and the screening part is the rest, which is negative where the electrons screen the hole better than at the reference. The final state is the one that an SCF with a closed shell reached, and there are no satellites, widths or intensities. Few atoms lie beside a dilute defect, so a shift doesn't show that its peak could be seen. A small v is a vacancy.", "lab_check": "This method missed its lab check, whose mark was a mean miss of 25%. On 36 shifts of a host's atom with one or two known bonds changed, r²SCAN's mean miss was 0.63 eV, or 56% of the measured shifts' mean size (59% in HSE06 and 52% in PBEsol). Of the 34 that were measured at 0.3 eV or more, it gave 33 the right sign and 1 almost no shift, but it gave the smaller shift of Si–H in silicon the wrong sign. All are lines of O, C, Si, Ge or As, so no metal's line was checked, and none was measured at a lone defect in a bulk crystal. They are of the same bond at a surface, at an interface or in a film, where its strain, screening and charge differ. Our shift was too large in 13 of the 14 where our defect was charged (mostly O–H), and too small in 15 of the 22 where it was neutral. On 6 shifts between two forms of a guest, mostly in heavily doped or implanted samples, r²SCAN's mean miss was 2.55 eV (89%), with every sign right. Most of that miss is from two shifts in SiO₂ between forms of opposite charge, which it made about 2.5 times too large.", "known_error": "In our tests in r²SCAN, a cell about twice as large moved 35 shifts at 16 charged defects by a mean 0.02 eV (1.5% of their mean size) and at most 0.08, and 12 shifts at 6 neutral ones by a mean 0.04 eV (6%) and at most 0.15, at a deep defect in silicon. A cutoff of 600 eV with harder PAW files for the light elements moved 20 shifts by a mean 0.01 eV (0.7%). Like atoms' core levels in the perfect cells differ by up to 0.04 eV, and mostly by under 0.01, so a shift of under 0.1 eV means little. Searching 61 defects again, with three times the random moves, found a lower state at 7 of their 183 stable charges (4%).", "notes": ["In our tests on a few gas molecules, the frozen core of this PAW file for Al put two Al 2p shifts a mean 0.15 eV (12%) off all-electron ΔSCF's in PySCF."], "lines": [{"line": "Sn 3d", "atom": "Sn1", "which": "the defect's own Sn", "neighbours_in_r²SCAN": "6 O at 2.16 to 2.40 Å", "Bader_charge_in_r²SCAN_e": 1.46, "against": "the line of Sn_Al(+1) in the same crystal", "shift_eV": {"r²SCAN": -3.02, "HSE06": -3.01, "PBEsol": -2.88}, "agreement_between_methods": "The three methods agree on the sign. They span 0.14 eV, or 5% of their mean size.", "parts_in_r²SCAN_eV": {"initial_state": -2.73, "screening": -0.29}, "alignment_and_images_included_in_r²SCAN_eV": -0.67, "reference_sites_in_r²SCAN": [{"neighbours": "6 O at 1.97 to 2.08 Å", "Bader_charge_e": 2.54}]}, {"line": "O 1s", "atom": "O3", "which": "the O whose bonds the defect changes most, or one of several such, which is on or near a site of its own, 2.2 Å from the nearest part of the defect", "neighbours_in_r²SCAN": "3 Al at 1.79 to 1.89 Å, 1 Sn at 2.16 Å and 1 O at 2.29 Å", "Bader_charge_in_r²SCAN_e": -1.62, "against": "the line of O in the perfect crystal", "shift_eV": {"r²SCAN": -1.44, "HSE06": -1.42, "PBEsol": -1.35}, "agreement_between_methods": "The three methods agree on the sign. They span 0.09 eV, or 6% of their mean size.", "parts_in_r²SCAN_eV": {"initial_state": -1.12, "screening": -0.32}, "alignment_and_images_included_in_r²SCAN_eV": -0.21, "reference_sites_in_r²SCAN": [{"neighbours": "4 Al at 1.86 to 1.97 Å", "Bader_charge_e": -1.67}]}, {"line": "Al 2p", "atom": "Al11", "which": "of the Al at and around the defect, the one with the largest initial-state shift, which is on or near a site of its own, 3.0 Å from the nearest part of the defect", "neighbours_in_r²SCAN": "6 O at 1.90 to 1.93 Å", "Bader_charge_in_r²SCAN_e": 2.51, "against": "the line of Al in the perfect crystal", "shift_eV": {"r²SCAN": -0.57, "HSE06": -0.57, "PBEsol": -0.57}, "agreement_between_methods": "The three methods agree on the sign. They span 0.00 eV, or 0% of their mean size.", "parts_in_r²SCAN_eV": {"initial_state": -0.53, "screening": -0.04}, "alignment_and_images_included_in_r²SCAN_eV": -0.21, "reference_sites_in_r²SCAN": [{"neighbours": "6 O at 1.86 to 1.97 Å", "Bader_charge_e": 2.51}]}], "structure_in_r²SCAN": {"shape": "One Sn lies 0.42 Å from a 6-fold site of Al, with 6 O at 2.16 to 2.40 Å.", "largest_force_eV_per_Å": 0.02, "triplet_above_the_closed_shell_at_this_structure_and_k_point_eV": 3.14, "nearest_and_most_shifted_atoms": {"columns": "atom, x, y and z (Å from the defect's middle), Bader charge (e), and initial-state shift (eV; Al 2p, O 1s and Sn 3d) from its own site in the perfect crystal, or for one of the defect's own atoms from its reference", "rows": ["Sn1 0.000 0.000 0.000 +1.46 -2.73", "O2 -1.157 -1.769 0.432 -1.62 -1.12", "O3 2.111 -0.119 0.433 -1.62 -1.12", "O4 -0.953 1.888 0.432 -1.62 -1.11", "O5 0.811 -1.310 -1.833 -1.63 -0.75", "O6 -1.540 -0.046 -1.833 -1.63 -0.75", "O7 0.730 1.358 -1.833 -1.63 -0.75", "Al8 -2.407 -1.408 -0.934 +2.51 -0.41", "Al9 -0.016 2.789 -0.934 +2.51 -0.41", "Al10 2.424 -1.380 -0.934 +2.51 -0.41", "Al11 0.000 0.000 -2.994 +2.51 -0.53", "O12 -1.659 0.107 2.551 -1.68 -0.19", "O13 0.738 -1.490 2.551 -1.68 -0.19", "O14 0.923 1.384 2.551 -1.68 -0.19", "Al15 -2.452 1.416 1.281 +2.51 -0.39", "Al16 0.001 -2.832 1.281 +2.51 -0.40", "O17 -3.255 -2.697 0.396 -1.67 -0.72", "O18 3.964 -1.471 0.396 -1.67 -0.72"]}, "references": {"Sn_Al(+1)": "One Sn lies on a 6-fold site of Al, with 6 O at 1.97 to 2.08 Å."}, "primitive_cell_Å": ["-4.7596 0.0000 0.0000", "2.3798 -4.1219 0.0000", "-2.3798 1.3740 4.3321"], "supercell_matrix": [[-2, -3, -1], [0, 2, -1], [3, 0, -1]], "nearest_image_Å": 12.7}, "run_times": ["r²SCAN relaxation in VASP, with core levels and a triplet's single point, 2 runs (190 atoms): 403 to 502 s each on 16 vCPUs (AMD EPYC).", "r²SCAN relaxation of the perfect cell in VASP, with core levels and Bader charges (190 atoms): 284 s on 16 vCPUs (AMD EPYC).", "r²SCAN single point in VASP, and its Bader charges in critic2, 3 runs (190 atoms): 158 to 231 s each on 16 vCPUs (AMD EPYC, Intel Xeon).", "r²SCAN single points without a core hole and with each, in VASP, from a semilocal warm-up, 4 runs (190 atoms): 305 to 788 s each on 16 vCPUs (AMD EPYC, Intel Xeon).", "HSE06 single point without a core hole, in VASP, from a semilocal warm-up, 3 runs (190 atoms): 844 to 1,097 s each on 16 vCPUs (AMD EPYC, Intel Xeon).", "HSE06 single point with a core hole, in VASP, from a semilocal warm-up, 6 runs (190 atoms): 895 to 3,224 s each on 16 vCPUs (AMD EPYC, Intel Xeon).", "PBEsol single points without a core hole and with each, in VASP, from a semilocal warm-up, 4 runs (190 atoms): 177 to 651 s each on 16 vCPUs (AMD EPYC).", "PBEsol single point without a core hole, in VASP, from a semilocal warm-up (190 atoms): 63 s on 16 vCPUs (Intel Xeon)."]}